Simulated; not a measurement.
{"material": "amorphous SiO₂/largely crystalline HfO₂ with an oxide layer of 75% V and 25% W", "family": "dipole layers between amorphous silica and largely crystalline hafnia", "design": {"dopant": "W", "codopant": "V", "share": 75}, "added_cations_1e14_per_cm2": {"V": 5.44, "W": 1.81}, "method": "Learned potentials made this structure. NEP89 quenched the two films, and PET-MAD relaxed them, and then, with every mass set to 25 u, melted the middle of the stack at 5000 K, held it at 3200 K for 4.5 ps, cooled it to 1400 K in 9 ps and then to 100 K, and relaxed it. r²SCAN at 500 eV (PAW, Γ point, dipole correction) then relaxed it for up to 12 steps, towards 0.12 eV/Å. Atoms tagged 0 stayed where the potentials put them, and those tagged 2 moved as one body. The undoped stacks' and crystalline oxides' values were calculated beforehand in the DFT code, with the same PAW files. A threshold shift is the vacuum step of a blank, which is the same stack with a layer of HfO₂, less this stack's.", "check_against_measurements": "This method missed its check: for six elements, differences between mean shifts were 0.32 V off, where 0.25 was allowed and predicting no change gives 0.44. That supports a large change's direction, and not its size. The other quantities are unchecked. No measured shift was compared for V. No measured shift was compared for W.", "limits": "There is no silicon channel, gate metal or fixed charge, and the layer was put at the interface by hand. The potentials have no explicit long-range electrostatics. PET-MAD's energies favour large dipoles more than r²SCAN's do, so it probably exaggerates differences between layers. The slab's free faces can set its gap. The melt's height is fixed by an assumed volume for each oxide, which the added thickness mostly repeats.", "note": "This is one small glass. Its step scatters from glass to glass by 0.6 to 1.2 V, depending on the layer, so only the mean of many is a prediction. A state's shares are as the DFT code divides it among the atoms, and another division would give other shares.", "zero_of_the_shifts": "The blank only adds HfO₂ to HfO₂, which should shift nothing, yet its vacuum step lies 0.26 ± 0.05 V from that of the stack with no layer, for an unknown cause. So the zero of these shifts is unsure by about that much, and those from the blank were mostly more negative than the measured ones. This layer's mean shift is negative from the blank and positive from the stack with no layer, so the calculation doesn't show which way it moves a threshold.", "threshold_shift_of_all_cells_V": {"mean": -0.19, "standard_error": 0.072, "cells": 119, "mean_from_the_stack_with_no_layer": 0.081}, "r2SCAN": {"vacuum_step_hafnia_less_silica_eV": -1.437, "slab_gap_eV": 2.082, "highest_filled_state_shares": {"O": 0.95, "Si": 0.0, "Hf": 0.04, "V": 0.01, "W": 0.0}, "lowest_empty_state_shares": {"O": 0.25, "Si": 0.01, "Hf": 0.0, "V": 0.72, "W": 0.02}, "threshold_shift_V": -0.243, "largest_force_left_eV_per_angstrom": 0.459, "dopants": {"V": {"effective_coordination_number": 3.99, "oxygen_bond_angstrom": 1.721, "share_of_its_oxygens_on_Si": 0.28, "share_of_its_oxygens_on_Hf": 0.6}, "W": {"effective_coordination_number": 4.64, "oxygen_bond_angstrom": 1.835, "share_of_its_oxygens_on_Si": 0.4, "share_of_its_oxygens_on_Hf": 0.4}}, "Si_O_Si_bridges": 42, "oxygens_on_one_Si": 12, "O_O_bonds": 0}, "structure_from_the_learned_potentials": {"cell_angstrom": [10.5, 10.5, 30.0], "elements": "O O Si O O Si O Si Si O O O Si O O O O O O O O O O Si O O O O O Si Si O Si Si O O O O Si O O O O Si Si O Si Si Si O O Si Si O Si O O O Si O O O Si O Si O O Si O O O Si O O Hf O O O Hf O Hf O O O O O O Hf O O Hf O O O O O Hf O Hf O Hf O Hf O Hf Hf O Hf Hf Hf O Hf O O Hf O O Hf O Hf O Hf O O O O O O O O Hf Hf O Hf O O O O Hf O Hf O O O O V W O O O V O V O O O O O V O O O V O O O O O O V O O W", "tags": "10111001000001111011110001100110010111100010001010000010110100100001101012122121121112211211112112221122221222212121212211221221111211122221121211111111111111111111111111111", "positions_angstrom": [[6.664, 7.038, 10.957], [4.267, 9.809, 8.689], [2.272, 2.771, 10.442], [6.534, 7.344, 19.033], [2.888, 5.236, 17.107], [1.011, 0.326, 6.642], [6.202, 9.382, 6.768], [6.895, 10.365, 11.713], [4.406, 6.244, 7.11], [1.91, 1.123, 5.54], [3.037, 5.492, 7.501], [6.726, 3.792, 5.081], [10.164, 8.204, 6.529], [1.071, 6.655, 10.043], [7.193, 6.751, 13.479], [3.338, 3.42, 11.502], [8.741, 3.387, 11.284], [7.624, 4.59, 7.499], [2.857, 1.405, 9.806], [5.414, 9.881, 11.289], [0.848, 2.395, 11.171], [7.091, 1.38, 11.141], [8.337, 10.475, 7.759], [10.288, 6.881, 9.07], [7.386, 8.302, 8.808], [1.96, 3.86, 9.266], [8.008, 9.364, 11.078], [5.408, 3.419, 7.362], [9.9, 5.67, 8.064], [7.554, 0.085, 14.813], [5.965, 6.745, 12.372], [10.489, 1.35, 7.347], [3.357, 1.663, 6.067], [1.148, 6.173, 11.601], [8.288, 2.269, 6.427], [0.313, 4.816, 11.8], [2.72, 5.913, 11.894], [9.688, 2.735, 16.094], [7.803, 7.959, 10.303], [9.252, 4.658, 5.577], [2.946, 2.609, 7.348], [0.332, 9.541, 5.916], [10.011, 2.86, 13.435], [2.288, 4.052, 7.676], [7.985, 3.82, 6.109], [8.599, 2.178, 9.063], [7.7, 2.632, 10.318], [4.647, 9.438, 7.148], [2.854, 10.391, 9.234], [0.233, 6.815, 5.894], [1.908, 10.267, 7.866], [6.268, 4.406, 8.352], [8.918, 1.454, 7.665], [4.84, 5.424, 5.745], [3.708, 4.735, 12.408], [10.433, 8.205, 8.143], [2.602, 8.432, 13.284], [6.562, 3.684, 9.775], [7.622, 9.087, 7.422], [9.139, 7.077, 10.197], [4.16, 0.255, 6.295], [5.475, 5.844, 8.319], [10.236, 3.34, 11.884], [4.175, 7.852, 6.901], [10.364, 5.351, 6.532], [8.543, 8.26, 6.369], [1.026, 4.237, 6.675], [1.312, 7.774, 14.063], [5.228, 5.302, 12.232], [4.233, 2.712, 5.151], [7.109, 10.192, 13.316], [5.255, 3.833, 5.766], [5.643, 5.002, 17.905], [6.606, 0.794, 24.859], [6.573, 2.424, 20.769], [6.61, 4.294, 24.869], [1.355, 0.792, 24.86], [8.222, 8.087, 20.872], [2.651, 9.535, 24.49], [1.642, 6.772, 15.288], [1.007, 6.376, 17.248], [9.377, 2.542, 23.1], [4.304, 3.247, 16.504], [2.636, 2.316, 18.532], [0.424, 8.487, 17.061], [9.048, 7.794, 24.912], [6.655, 6.041, 22.907], [9.517, 4.341, 19.3], [2.686, 9.931, 19.042], [6.651, 9.544, 22.902], [2.363, 6.282, 20.805], [10.399, 9.387, 19.65], [2.701, 1.0, 21.047], [5.498, 7.952, 21.35], [6.656, 2.551, 22.905], [7.799, 0.582, 20.888], [6.064, 6.12, 20.783], [1.403, 6.038, 22.907], [2.653, 2.538, 24.493], [6.607, 7.795, 24.861], [6.623, 9.468, 20.575], [5.681, 4.195, 21.36], [7.903, 9.541, 24.486], [4.123, 9.537, 23.1], [10.489, 0.792, 23.386], [7.904, 2.54, 24.49], [5.338, 0.708, 21.145], [7.904, 6.041, 24.492], [2.652, 6.036, 24.495], [10.488, 7.791, 23.386], [3.797, 7.788, 24.917], [3.911, 0.898, 19.446], [3.801, 4.286, 24.919], [0.147, 0.844, 21.193], [5.238, 7.788, 23.389], [2.836, 8.095, 21.22], [4.126, 6.039, 23.107], [3.875, 4.159, 18.704], [1.355, 7.788, 24.862], [10.492, 4.292, 23.39], [0.274, 7.426, 21.223], [9.327, 0.838, 19.56], [9.048, 0.789, 24.911], [9.375, 9.542, 23.094], [3.758, 0.282, 13.101], [3.796, 0.783, 24.913], [1.406, 2.548, 22.906], [8.946, 10.149, 15.463], [8.288, 2.741, 19.772], [2.672, 4.134, 20.42], [1.718, 9.647, 20.723], [5.242, 4.291, 23.394], [1.73, 6.716, 19.027], [1.427, 2.631, 20.805], [0.057, 4.253, 21.14], [4.128, 2.541, 23.106], [1.402, 9.539, 22.903], [9.051, 4.289, 24.913], [5.237, 0.789, 23.387], [6.463, 10.058, 15.916], [0.904, 2.165, 17.271], [1.359, 4.291, 24.868], [4.245, 5.881, 19.918], [9.376, 6.041, 23.103], [1.8, 3.186, 15.687], [8.838, 2.933, 14.731], [7.121, 5.925, 17.991], [3.57, 4.467, 13.999], [0.143, 2.489, 19.212], [1.426, 0.504, 16.133], [3.18, 4.12, 15.709], [5.135, 2.642, 19.313], [6.801, 10.411, 17.645], [9.479, 6.58, 15.163], [7.677, 5.295, 19.861], [4.963, 7.915, 12.803], [10.078, 0.63, 17.661], [7.984, 9.69, 18.705], [9.653, 7.868, 20.017], [7.116, 6.826, 16.342], [2.703, 9.504, 10.637], [5.481, 10.137, 18.807], [0.151, 9.853, 16.135], [7.925, 4.417, 14.718], [8.331, 4.658, 17.548], [7.613, 1.736, 14.646], [0.416, 4.506, 17.773], [0.556, 7.136, 12.753], [0.512, 9.082, 14.567], [7.962, 6.166, 14.926], [9.567, 6.661, 18.741], [7.186, 1.452, 17.676], [3.791, 9.347, 12.206]]}, "structure_after_r2SCAN": {"cell_angstrom": [10.5, 10.5, 30.0], "elements": "O O Si O O Si O Si Si O O O Si O O O O O O O O O O Si O O O O O Si Si O Si Si O O O O Si O O O O Si Si O Si Si Si O O Si Si O Si O O O Si O O O Si O Si O O Si O O O Si O O Hf O O O Hf O Hf O O O O O O Hf O O Hf O O O O O Hf O Hf O Hf O Hf O Hf Hf O Hf Hf Hf O Hf O O Hf O O Hf O Hf O Hf O O O O O O O O Hf Hf O Hf O O O O Hf O Hf O O O O V W O O O V O V O O O O O V O O O V O O O O O O V O O W", "tags": "10111001000001111011110001100110010111100010001010000010110100100001101012122121121112211211112112221122221222212121212211221221111211122221121211111111111111111111111111111", "positions_angstrom": [[6.663, 7.101, 11.022], [4.267, 9.809, 8.689], [2.242, 2.828, 10.449], [5.485, 7.81, 18.517], [2.186, 5.431, 16.884], [1.011, 0.326, 6.642], [6.202, 9.382, 6.768], [6.842, 10.408, 11.586], [4.406, 6.244, 7.11], [1.91, 1.123, 5.54], [3.037, 5.492, 7.501], [6.726, 3.792, 5.081], [10.164, 8.204, 6.529], [1.06, 6.606, 10.019], [7.072, 6.834, 13.572], [3.302, 3.537, 11.473], [8.754, 3.563, 11.157], [7.624, 4.59, 7.499], [2.824, 1.449, 9.817], [5.379, 9.92, 11.11], [0.82, 2.522, 11.207], [7.122, 1.447, 11.139], [8.337, 10.475, 7.759], [10.288, 6.881, 9.07], [7.386, 8.302, 8.808], [1.926, 3.879, 9.249], [8.006, 9.424, 11.021], [5.408, 3.419, 7.362], [9.9, 5.67, 8.064], [7.163, 0.307, 14.629], [5.91, 6.83, 12.418], [10.489, 1.35, 7.347], [3.357, 1.663, 6.067], [1.078, 6.282, 11.614], [8.288, 2.269, 6.427], [0.282, 4.93, 11.997], [2.647, 6.06, 11.935], [8.985, 2.994, 15.955], [7.802, 7.982, 10.31], [9.252, 4.658, 5.577], [2.946, 2.609, 7.348], [0.332, 9.541, 5.916], [9.74, 2.841, 13.354], [2.288, 4.052, 7.676], [7.985, 3.82, 6.109], [8.599, 2.178, 9.063], [7.714, 2.692, 10.296], [4.647, 9.438, 7.148], [2.858, 10.433, 9.222], [0.233, 6.815, 5.894], [1.908, 10.267, 7.866], [6.268, 4.406, 8.352], [8.918, 1.454, 7.665], [4.84, 5.424, 5.745], [3.615, 4.849, 12.401], [10.433, 8.205, 8.143], [2.467, 8.756, 13.229], [6.533, 3.694, 9.772], [7.622, 9.087, 7.422], [9.132, 7.089, 10.192], [4.16, 0.255, 6.295], [5.475, 5.844, 8.319], [10.184, 3.454, 11.902], [4.175, 7.852, 6.901], [10.364, 5.351, 6.532], [8.543, 8.26, 6.369], [1.026, 4.237, 6.675], [1.092, 8.154, 13.866], [5.139, 5.404, 12.275], [4.233, 2.712, 5.151], [6.9, 10.187, 13.184], [5.255, 3.833, 5.766], [4.708, 5.394, 17.347], [5.688, 1.312, 24.494], [5.78, 2.92, 20.43], [5.691, 4.812, 24.503], [0.437, 1.31, 24.494], [7.16, 8.33, 20.541], [1.732, 10.052, 24.125], [1.352, 7.137, 15.078], [0.418, 6.72, 16.863], [8.458, 3.06, 22.734], [3.435, 3.197, 16.416], [1.765, 2.844, 18.471], [0.055, 8.866, 16.86], [8.13, 8.312, 24.546], [5.736, 6.558, 22.542], [8.722, 4.871, 18.871], [1.896, 10.394, 18.751], [5.733, 10.062, 22.536], [1.541, 6.723, 20.544], [9.476, 9.897, 19.411], [1.839, 1.452, 20.762], [4.575, 8.454, 20.977], [5.737, 3.068, 22.54], [6.963, 1.068, 20.483], [5.322, 6.668, 20.417], [0.485, 6.556, 22.542], [1.735, 3.056, 24.128], [5.689, 8.313, 24.495], [5.762, 9.963, 20.316], [4.937, 4.739, 20.967], [6.984, 10.058, 24.12], [3.205, 10.054, 22.734], [9.571, 1.31, 23.02], [6.985, 3.058, 24.124], [4.482, 1.193, 20.835], [6.985, 6.559, 24.127], [1.734, 6.554, 24.129], [9.57, 8.309, 23.021], [2.878, 8.306, 24.552], [3.094, 1.355, 19.19], [2.883, 4.804, 24.554], [-0.735, 1.416, 20.838], [4.319, 8.306, 23.024], [1.91, 8.574, 20.909], [3.207, 6.556, 22.741], [3.09, 4.631, 18.585], [0.436, 8.306, 24.497], [9.574, 4.809, 23.024], [-0.679, 7.943, 20.877], [8.494, 1.354, 19.126], [8.129, 1.306, 24.545], [8.456, 10.06, 22.728], [3.877, 0.446, 12.978], [2.877, 1.301, 24.547], [0.487, 3.066, 22.541], [8.554, 10.402, 15.29], [7.468, 3.329, 19.476], [1.932, 4.599, 20.341], [0.833, 10.128, 20.387], [4.324, 4.808, 23.028], [0.949, 6.942, 18.746], [0.572, 3.106, 20.42], [-0.786, 4.799, 20.685], [3.21, 3.058, 22.74], [0.483, 10.057, 22.538], [8.133, 4.807, 24.548], [4.319, 1.306, 23.022], [5.994, 10.371, 15.696], [0.242, 2.564, 16.98], [0.44, 4.809, 24.502], [3.469, 6.379, 19.63], [8.457, 6.559, 22.738], [1.071, 3.592, 15.334], [8.391, 3.094, 14.452], [6.092, 6.446, 17.511], [3.367, 4.546, 13.968], [-0.734, 2.984, 18.814], [0.97, 0.926, 15.944], [2.587, 4.262, 15.54], [4.356, 3.081, 18.996], [6.143, 10.742, 17.415], [9.18, 6.844, 15.42], [6.774, 5.774, 19.211], [4.868, 8.011, 12.773], [9.566, 0.946, 17.42], [7.189, 9.865, 18.436], [8.68, 8.361, 19.692], [6.411, 7.376, 15.94], [2.675, 9.552, 10.609], [4.742, 10.658, 18.497], [-0.235, 10.197, 15.901], [7.706, 4.625, 14.346], [7.524, 5.374, 16.807], [7.109, 1.929, 14.341], [-0.389, 4.941, 17.389], [0.446, 7.421, 12.555], [0.221, 9.434, 14.338], [7.687, 6.288, 15.142], [8.806, 7.15, 18.503], [6.814, 1.72, 17.553], [3.792, 9.472, 12.152]]}, "run_times": ["melt and quench of 2 cells with the learned potential PET-MAD, 64 runs (173 atoms): 3,516 to 6,441 s each on 4 vCPUs (AMD EPYC).", "r²SCAN relaxation, 128 runs (173 atoms): 107 to 1,546 s each on 16 vCPUs (AMD EPYC, Intel Xeon).", "HSE06 single point, 4 runs (173 atoms): 647 to 3,188 s each on 16 vCPUs (AMD EPYC, Intel Xeon)."]}